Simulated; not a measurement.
{"formula": "Bi2TeS5", "space_group": "Cmcm", "property": "spin–orbit splittings at the band edges", "method": {"name": "r²SCAN with spin–orbit coupling", "program": "dft", "known_error": "In our tests on 11 semiconductors with no atom heavier than tellurium, r²SCAN's split-off energies were typically 5% under the measured ones (in Carrier and Wei, arXiv:cond-mat/0403409), while its gaps are usually too narrow, and its spin splittings have had only one test against measurement (Sakano et al., arXiv:1205.3005)."}, "notes": ["The bands, and so the gap, were made self-consistent with spin–orbit coupling, with no atom moved.", "The crystal has an inversion, which with time reversal keeps every level twofold, so no band's spins are split.", "Coordinates of k are in the reciprocal axes of the conventional cell.", "The remaining notes are on the crystal's structure and ground state.", "The ground state's two gaps alone don't show whether spin–orbit coupling has inverted the bands.", "Without spin–orbit coupling, the gap in r²SCAN+rVV10 of a compound of Pb, Bi or Po can be far wider than the real one, as it is in PbTe and Bi₂Te₃."], "caution": "Some of these results are doubtful; see the notes after them.", "values": {"r²SCAN_gap_without_the_coupling_eV": 0.44, "r²SCAN_gap_with_the_coupling_eV": 0.39, "valence_top_at": "near k = (0.41, 0.98, 0.02)", "conduction_bottom_at": "zone-boundary point k = (0.5, 0.5, 0)", "valence_spin_splitting_meV": 0, "valence_spin_splitting_coefficient_α_eV_Å": 0, "conduction_spin_splitting_meV": 0, "conduction_spin_splitting_coefficient_α_eV_Å": 0}, "structure": {"cell": {"a": 5.502, "b": 13.951, "c": 12.69}, "sites": [["Bi", "8f", 0, 0.1678, 0.0675], ["Te", "4c", 0, 0.8341, 0.25], ["S", "4c", 0, 0.2904, 0.25], ["S", "8f", 0, 0.0522, 0.6133], ["S", "8f", 0, 0.3144, 0.5579]], "relaxed_in": "r²SCAN+rVV10", "starting_structure": "a calculated one from the Alexandria database"}, "ground_state": {"method": "r²SCAN+rVV10", "program": "dft", "energy_above_hull_meV_per_atom": 122, "magnetic_order": "none"}, "notes_on_the_results": {"notes": ["In so narrow a gap the coupling may have inverted the bands, which this calculation doesn't check.", "Without the coupling, neither edge is a threefold level that lies clear of the other bands, so no split-off energy is given."]}, "run_times": {"this_property": ["r²SCAN single point, 2 runs (16 atoms): 19 s (24 k-points) and 22 s (80 k-points) on 4 vCPUs.", "r²SCAN single point with band energies, 2 runs (16 atoms, 48 k-points): 8 s (bands at 23 k-points) and 18 s (bands at 73 k-points) on 16 vCPUs (AMD EPYC).", "r²SCAN single point with band energies, 2 runs (16 atoms, 48 k-points, bands at 10 k-points): 17 to 18 s each on 4 vCPUs (AMD EPYC).", "r²SCAN+SOC single point with band energies (16 atoms, 40 k-points, with a search for the band edges over many further k-points): 28 s on 16 vCPUs (AMD EPYC).", "Together these used 19 vCPU-minutes."]}}